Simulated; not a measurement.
{"formula": "LaZn11", "space_group": "I4_1/amd", "property": "optical response and colour of a metal", "method": {"name": "r²SCAN", "program": "dft", "known_error": "In our tests on 21 metals, its reflectance near 633 nm missed the measured one by 4 percentage points in the median, but by 19 to 28 in copper, TiN and AuAl₂, and in an earlier test by 38 in VN."}, "notes": ["The spectrum is that of independent particles, without local fields or spin–orbit coupling. The free electrons' damping isn't calculated, but taken as 0.1 eV. The transitions between bands are smeared by 0.1 eV, and their lifetimes, which would smooth peaks and dips, are left out.", "A reflectance is a flat surface's at normal incidence, and the colour is that of its mirror reflection in daylight. They and ε are means over polarisations. The film is free-standing and has that mean ε, and the sunlight is AM1.5G. The sphere is far smaller than the wavelength, and a value for a range is a mean over photon energy.", "r²SCAN misplaces the f levels of La, so the transitions from or to them are unreliable.", "The lowest plasmon is taken as the first energy at which ε₁ rises through zero with an ε₂ under 2, or under 5 if that zero is sharp. The strongest peak of energy loss can lie far higher. Over 8 eV ε₁ often grazes zero, so the plasmon can be many eV wide, and another zero could have counted. Its energy hasn't been tested against measurement."], "caution": "The crystal's structure or ground state is in some doubt; see the notes after the results.", "structure": {"origin_choice": 2, "cell": {"a": 10.544, "c": 6.796}, "sites": [["La", "4a", 0, 0.75, 0.125], ["Zn", "4b", 0, 0.25, 0.375], ["Zn", "8d", 0, 0, 0.5], ["Zn", "32i", 0.1227, 0.0439, 0.1801]], "relaxed_in": "r²SCAN", "starting_structure": "a calculated one from the Materials Project"}, "values": {"unscreened_plasma_energy_of_free_electrons_eV": 3.71, "least_unscreened_plasma_energy_over_polarisations_eV": 3.52, "polarisation_of_plasmon_and_onset": "along c", "lowest_plasmon_eV": 12.34, "interband_onset_eV": null, "reflectance_percent": {"450 nm": 68, "550 nm": 71, "633 nm": 70, "650 nm": 69}, "permittivity_at_633_nm": {"ε1": -10, "ε2": 48}, "interband_ε2": {"0.5 eV": 71, "0.75 eV": 58, "1 eV": 41, "1.25 eV": 42, "1.5 eV": 53, "2 eV": 46, "3 eV": 18, "5 eV": 5.0}, "plasmonic_quality_−ε1/ε2_at_633_nm": 0.21, "colour_CIELAB": {"L*": 87, "a*": -1, "b*": 2, "C*": 2}, "sunlight_absorbed_by_an_opaque_piece_percent": 32, "daylight_through_a_10_nm_film_percent": 10, "width_of_hyperbolic_range_eV": 0.0, "absorption_of_a_small_sphere_in_water_um2_per_um3": {"400 to 700 nm": 8.8, "700 to 1350 nm": 2.8}, "mean_interband_ε2_from_800_to_2500_nm": 50}, "ground_state": {"method": "r²SCAN", "program": "dft", "energy_above_hull_meV_per_atom": 0, "magnetic_order": "none"}, "notes_on_the_results": {"notes": ["The free electrons' plasma energy is 3.71 eV (3.5 across c and 4.1 along c). The plasmon is given for light polarised along c, where the crystal conducts best. That polarisation's ε₁ first rises through zero at 0.93 eV, but with an ε₂ of 41 that is too damped to count as a plasmon. The lowest zero that is sharp, or has little loss, is the plasmon at 12.34 eV.", "Up to 8 eV, the mean ε₂ of the transitions between bands has a local peak of 53 at 1.6 eV. For light polarised along c, the ε₂ of the transitions between bands is already over 1 at 0.3 eV, the lowest energy that is looked at, so no onset is given. A clear window, in which it stays under 1 just above the plasmon, is looked for only where the plasmon lies under 5 eV.", "At 633 nm, depending on the polarisation, it reflects 69% across c and 73% along c, a contrast of 4 points.", "The absorption of a small sphere of it in water has no strong, clear peak between 0.5 and 5 eV, but rises to 65 μm² per μm³ by 5 eV. The sphere's plasmon needs ε₁ near −3.5 and a small ε₂.", "From 1.60 eV to 1.86 eV, ε₁ is negative for one polarisation and positive for another, and that is the widest of several such stretches. But to count as hyperbolic it has to be larger in size than ε₂ in both, and no such range is 0.05 eV wide. Within that stretch it comes nearest at 1.71 eV, where ε is 6.2 + 47i across c and −7.4 + 57i along c.", "The remaining notes are on the crystal's structure and ground state.", "Learned potentials relaxed some other structures of this formula and put them higher, and DFT didn't calculate them, so one may still be lower."]}, "run_times": {"this_property": ["r²SCAN single point with independent-particle optics (24 atoms, 160 k-points, 138 empty bands): 73 min on 4 vCPUs (AMD EPYC)."]}}